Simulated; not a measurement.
{"material": "amorphous Zn₇₉Ge₂₁ oxide", "nominal_atomic_percent": {"Ge": 9.5, "O": 54.75, "Zn": 35.75}, "how_its_cells_were_made": "The learned potential PET-MAD-S 1.6 cooled 6 melts of about 100 atoms (starting temperature 2800 to 3800 K) at 62 to 84 K/ps, with its pressure corrected to DFT's, to 45% of their starting temperature, and then to 300 K in a few ps. VASP, in r²SCAN+rVV10 without spin, then relaxed each glass's atoms and volume at 0 K. Springs kept the hot anions from pairing. So fast a quench leaves more disorder than a real glass has, and the composition may really crystallise or unmix.", "cell": "Number 5 of 6. One cell's values scatter about the glass's.", "atoms_in_the_cell": {"Ge": 9, "O": 53, "Zn": 35}, "structure": {"method": "A learned potential's quench, last relaxed in r²SCAN+rVV10 by our DFT code.", "cubic_cell_side_angstrom": 10.592, "positions_angstrom": {"Ge": [[1.4, 7.84, 2.39], [8.66, 10.51, 0.82], [3.56, 0.09, 9.36], [4.54, 5.86, 7.47], [10.51, 7.03, 10.12], [0.26, 3.65, 3.92], [0.62, 0.53, 3.05], [7.42, 3.08, 0.9], [8.67, 8.13, 3.42]], "O": [[4.68, 1.3, 8.69], [7.47, 9.57, 7.82], [2.42, 8.33, 6.03], [0.59, 2.74, 9.62], [2.2, 1.41, 3.08], [7.15, 1.99, 7.72], [2.84, 7.8, 1.22], [10.09, 9.1, 6.77], [10.52, 0.29, 1.43], [0.17, 7.09, 1.29], [1.72, 3.64, 4.88], [9.49, 10.58, 9.8], [10.19, 10.41, 4.3], [8.54, 8.96, 1.71], [0.58, 4.6, 2.49], [7.99, 1.18, 1.89], [4.0, 10.58, 0.44], [5.29, 4.37, 7.9], [7.73, 9.47, 4.23], [4.99, 10.07, 2.74], [7.96, 6.7, 2.58], [2.05, 0.82, 6.26], [10.4, 7.79, 3.65], [5.59, 7.07, 0.95], [1.91, 0.48, 9.09], [3.12, 4.8, 0.42], [5.21, 7.55, 4.01], [3.91, 9.27, 8.36], [2.13, 6.68, 3.51], [8.81, 7.43, 9.84], [0.62, 6.3, 6.65], [3.7, 5.55, 5.92], [10.26, 2.1, 3.43], [3.38, 6.48, 8.63], [7.58, 2.06, 4.94], [5.76, 7.06, 7.07], [0.29, 5.38, 9.75], [4.35, 4.71, 2.78], [8.44, 2.65, 10.1], [8.39, 7.23, 5.32], [9.5, 4.29, 4.89], [5.82, 2.42, 1.4], [6.42, 4.98, 4.47], [0.76, 8.22, 9.2], [5.24, 10.22, 6.02], [6.54, 4.4, 10.55], [8.64, 4.45, 7.64], [4.48, 2.52, 5.61], [6.99, 10.28, 10.57], [2.42, 3.64, 7.82], [8.29, 4.0, 2.11], [10.07, 1.71, 7.11], [1.72, 9.53, 2.85]], "Zn": [[1.83, 4.85, 6.41], [8.51, 0.85, 3.78], [8.7, 2.89, 6.37], [0.2, 0.17, 6.12], [3.31, 10.0, 6.47], [3.45, 7.21, 4.81], [4.79, 3.99, 0.91], [7.74, 3.74, 3.94], [6.99, 3.91, 8.68], [5.74, 9.43, 4.37], [6.56, 6.65, 5.35], [8.89, 1.38, 8.59], [8.25, 9.07, 6.13], [9.37, 5.76, 6.34], [0.52, 7.92, 5.48], [3.21, 0.06, 2.17], [5.91, 6.0, 2.73], [2.77, 1.96, 4.87], [6.09, 1.43, 6.04], [3.79, 6.63, 10.55], [4.16, 2.81, 7.57], [4.66, 4.16, 4.63], [9.72, 3.96, 9.23], [1.92, 7.61, 7.82], [1.33, 1.99, 7.84], [2.49, 5.09, 2.34], [6.52, 0.53, 8.89], [4.56, 8.34, 2.0], [9.36, 8.98, 8.6], [9.53, 5.57, 2.13], [5.67, 8.92, 7.59], [0.62, 1.0, 10.42], [1.92, 4.19, 9.68], [5.84, 0.5, 1.32], [7.43, 7.58, 0.62]]}}, "density": {"method": "The volume that VASP's r²SCAN+rVV10 gave after the learned potential's quench.", "known_error": "It was 4% from the measured density (root mean square) in 45 oxide glasses and dense films.", "g_per_cm3": 5.3}, "thermal_conductivity": {"method": "Calculated by the harmonic theory of Allen and Feldman, in r²SCAN+rVV10 without spin, by our plane-wave PAW DFT code. That relaxed the cell's atoms again at its volume, to 0.003 eV/Å, and found its force constants by perturbation theory, at 500 eV and Γ. They were interpolated to 4×4×4 wavevectors, with the long-ranged forces of the Born charges. A mode's diffusivity sums its couplings to the others by the heat flux, and we gave that sum's delta function a Gaussian's standard deviation of 1 meV, which is four spacings of the lower half of the modes. The modes have Bose–Einstein statistics, and the structure is frozen at every temperature. Anharmonicity, the long free paths of sound waves, any electrons' heat and a film's interfaces are left out.", "known_error": "It usually reads low, and it failed its check on films. For about 55 bulk oxide glasses at room temperature, it gave a median 0.8 of the measured value, and 0.65 to 1.1 for eight in ten. About a quarter of those were measured as diffusivities, which we multiplied by our own heat capacities. For 19 oxide and nitride films the median was 0.8 too, but that range was 0.5 to 1.6, and it predicted the changes between one laboratory's films no better than assuming none. In–Zn and In–Ga–Zn oxides read 0.45 to 0.75, and no oxide of Hf or Zr could be checked. Other temperatures are nearly unchecked, and the cold values can be much lower still, as Si₃N₄'s was at 100 K.", "at_300_k_w_per_m_k": 0.751, "along_x_y_and_z_at_300_k_w_per_m_k": [0.828, 0.702, 0.724], "by_temperature_w_per_m_k": {"100 K": 0.458, "150 K": 0.582, "200 K": 0.662, "250 K": 0.715, "300 K": 0.751, "400 K": 0.795, "500 K": 0.818, "600 K": 0.832}}, "dielectric_response": {"method": "Perturbation theory in r²SCAN+rVV10 by our DFT code, on a shifted 2×2×2 mesh, with the ions' part from the harmonic modes at Γ. One soft mode can dominate that part in a cell.", "known_error": "These weren't themselves checked against measurements. In 356 oxide cells both constants were a median 2% above those of a method in VASP, whose static constant erred by about 25% against measured oxides. That one was 1.6 to 1.8 times too high for five of nine films with much La or Zr, and only 0.4 to 0.6 of the four highest measured constants, those of Nb₂O₅, SrTa₂O₆, LaLuO₃ and a bismuth borate.", "electronic_dielectric_constant": 3.84, "static_dielectric_constant": 12.5, "mean_born_charges_e": {"Ge": 3.45, "O": -1.97, "Zn": 2.1}}, "run_times": ["r²SCAN+rVV10 relaxation, perturbation theory with a field and Allen–Feldman sums in our DFT code (97 atoms): 655 s on 16 vCPUs (AMD EPYC)."]}